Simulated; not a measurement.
{"material": "Hf0.5Zr0.5O2 with Mg on 3.12% of the cation sites and compensating vacancies on 1.56% of the O sites, as a (111) film at -3% biaxial strain", "wanted": "its permittivity, stiffness and piezoelectric constants", "series": ["Hf0.5Zr0.5O2 with 1 X on cation sites and 1 anion vacancy, in a cell of 32 formula units, as a (111) film at -3% strain: the element X changes", "Hf0.5Zr0.5O2 with 1 Mg on cation sites and 1 anion vacancy, in a cell of 32 formula units, as a (111) film: the strain changes", "Fluorite oxides with 1 Mg on cation sites and 1 anion vacancy, in a cell of 32 formula units, as a (111) film at -3% strain: the host changes"], "method": "Plane-wave PAW DFT in our DFT code, at 0 K, in a neutral periodic cell of 32 formula units, Zr16Hf15MgO63, with a smooth cutoff centred at 570 eV (510 in HSE06). Structures were searched with the learned potential PET-MAD, and relaxed on the forces of r²SCAN+rVV10. The cations are in one fixed quasi-random arrangement. Vacancies and guest anions are on the lowest sites that a search of each stress-free phase found. The search for the tetragonal phase leans against forms in which Hf and Zr lose their eighth bond, so such a form can lie lower. The film is a bulk cell with no surfaces, whose plane is held at this strain from the same composition's stress-free polar phase (positive is tensile). It can stretch and shear out of that plane. The other phases are clamped to that plane, each in the lowest of the orientations that fit it best. One that wasn't found may last in an orientation that fits less well. Values in r²SCAN, PBEsol and LDA are each relaxed again in that functional, on its own lattice. Gaps are between the last filled and the first empty level on four k-points that include Γ, after a search for lower electronic states, and HSE06's are on the r²SCAN+rVV10 structures. Optical permittivities and Born charges are by perturbation theory, on k-points that our DFT code refines. The ions' harmonic response, the stiffness and the Berry phases are by finite differences on the k-point (¼, ¼, ¼).", "definitions": "Permittivities are relative and at fixed strain, stiffnesses are at fixed field, and piezoelectric constants are the proper ones. All are those of one domain, with no part from moving walls, hopping defects or a change of phase. Axes 1, 2 and 3 are x, y and z, which lie along or near each cell's a, b and c. In the polar phase a is the long axis, and c points along the polarisation as counted from the fluorite structure. The tetragonal phase has a cell like the fluorite's, and its fourfold axis is that of its largest shift, which is usually a. d33f is along the normal of the film, with the plane across it clamped. A mean is a third of the trace. Stiffnesses are the slopes of the stress in the strained state, and C13 is that of σ3. The effective polar frequency is that at which one vibration with all the Born charges' strength would give the ions' part of the permittivity. The shifts are means along axis 3, for a field or a strain along it, and linearity is tested only there. Coordinations are Hoppe's effective ones.", "known_errors": ["Mean errors of r²SCAN+rVV10 against measurements at room temperature, with marks that were set beforehand: monoclinic and polar fluorites' static permittivity, 17% on 4 values (mark 25%); bulk yttria-stabilised zirconia's static permittivity, 21% on 4 values (mark 20%) and 44% on 1 change with doping, which misses; doped tetragonal and cubic films' static permittivity, 41% on 6 values (mark 25%), which misses; yttria-stabilised zirconia's optical permittivity, 9% on 1 value (mark 10%).", "For HfO2 and its alloys alone, the sizes were off by these amounts: static permittivity −31 to +145% (8 values).", "For ZrO2 and its alloys alone, the sizes were off by these amounts: static permittivity −11 to +27% (6 values); optical permittivity +9% (1 value).", "Laboratories differ by up to about half on these permittivities. Stiffnesses, piezoelectric constants, strained films and uncompensated vacancies weren't checked against measurements.", "Against denser k-meshes, in one or two doped cells, the semilocal permittivities, stiffnesses and e33 moved by 0.2% at most, and the shears' e by under 2%, but the one k-point splits tetragonal HfO2's two equal principal values by up to 6%.", "In 16 polar cells VASP, along our DFT code's patterns of shifts, differed on average by 2.9% in the ions' part of ε33, 3.7% in e33 and 0.6% in C33.", "In 3 doped hafnias, the standard deviation between two or three quasi-random arrangements was 0 to 2% in the monoclinic phase's mean static permittivity, 1 to 5% in the polar one's, 18 to 39% in the tetragonal one's and 7 to 43% in e33.", "In 5 doped zirconias, the standard deviation between two or three quasi-random arrangements was 0 to 1% in the monoclinic phase's mean static permittivity, 1 to 10% in the polar one's, 2 to 7% in the tetragonal one's and 3 to 32% in e33."], "doubts": ["Some of these results are doubtful; see the notes after them."], "phases": {"polar orthorhombic (Pca2₁)": {"mean_static_permittivity": {"r²SCAN+rVV10": 22.2, "r²SCAN": 22.8, "PBEsol": 23.4, "LDA": 22.4}, "static_permittivity_normal_to_the_film": {"r²SCAN+rVV10": 24.0, "r²SCAN": 24.9, "PBEsol": 25.4, "LDA": 23.9}, "static_permittivity_11_22_33": {"r²SCAN+rVV10": [18.6, 22.3, 25.6], "r²SCAN": [19.0, 23.2, 26.2], "PBEsol": [19.7, 24.1, 26.5], "LDA": [18.7, 22.8, 25.6]}, "mean_optical_permittivity": {"r²SCAN+rVV10": 4.84, "r²SCAN": 4.81, "PBEsol": 5.26, "LDA": 5.27}, "e33_C_per_m2": {"r²SCAN+rVV10": -2.23, "r²SCAN": -1.95, "PBEsol": -2.13, "LDA": -2.52}, "e31_C_per_m2": {"r²SCAN+rVV10": -0.95, "r²SCAN": -1.1, "PBEsol": -0.87, "LDA": -0.66}, "e32_C_per_m2": {"r²SCAN+rVV10": -1.87, "r²SCAN": -1.82, "PBEsol": -1.79, "LDA": -1.84}, "e15_C_per_m2": {"r²SCAN+rVV10": -0.13, "r²SCAN": -0.17, "PBEsol": -0.13, "LDA": -0.07}, "e24_C_per_m2": {"r²SCAN+rVV10": 0.77, "r²SCAN": 0.79, "PBEsol": 0.81, "LDA": 0.84}, "d33f_pm_per_V": {"r²SCAN+rVV10": -4.34, "r²SCAN": -4.85, "PBEsol": -4.4, "LDA": -3.99}, "C11_C22_C33_GPa": {"r²SCAN+rVV10": [438, 415, 392], "r²SCAN": [421, 415, 402], "PBEsol": [419, 399, 378], "LDA": [449, 417, 382]}, "C23_C13_C12_GPa": {"r²SCAN+rVV10": [141, 147, 187], "r²SCAN": [142, 140, 177], "PBEsol": [139, 145, 182], "LDA": [146, 162, 202]}, "C44_C55_C66_GPa": {"r²SCAN+rVV10": [89, 94, 129], "r²SCAN": [86, 88, 124], "PBEsol": [82, 87, 121], "LDA": [86, 95, 130]}, "gap_eV": {"r²SCAN+rVV10": 4.15, "r²SCAN": 4.22, "PBEsol": 3.72, "LDA": 3.68, "HSE06": 5.31}, "lattice_constants_A": {"r²SCAN+rVV10": [5.173, 4.999, 5.028], "r²SCAN": [5.188, 5.01, 5.044], "PBEsol": [5.166, 4.994, 5.023], "LDA": [5.121, 4.957, 4.981]}, "what_explains_them_in_r²SCAN+rVV10": {"angles_deg": [87.5, 87.8, 87.8], "volume_per_cation_site_A3": 32.43, "density_g_per_cm3": 8.271, "by_element": {"Mg": {"coordination": 5.5, "bond_A": 2.067, "bader_charge_e": 1.77, "mean_born_charge_e": 2.25, "shift_against_O_pm_per_MV_per_cm": 1.15, "shift_against_O_pm_per_percent_of_strain": -2.01}, "Hf": {"coordination": 6.7, "bond_A": 2.106, "bader_charge_e": 2.72, "mean_born_charge_e": 5.21, "shift_against_O_pm_per_MV_per_cm": 0.84, "shift_against_O_pm_per_percent_of_strain": -1.44}, "Zr": {"coordination": 6.7, "bond_A": 2.123, "bader_charge_e": 2.68, "mean_born_charge_e": 5.31, "shift_against_O_pm_per_MV_per_cm": 0.89, "shift_against_O_pm_per_percent_of_strain": -1.47}, "O": {"coordination": 3.4, "bond_A": 2.113, "bader_charge_e": -1.36, "mean_born_charge_e": -2.62}}, "mean_stress_in_the_plane_GPa": -12.4, "anions'_mean_polar_shift_A": 0.285, "vacancies'_and_guest_anions'_sites": [{"what": "anion vacancy", "bonded_sites": ["Hf", "Mg", "Zr"], "nearest_dopant_A": 2.1}], "effective_polar_frequency_per_cm": 317, "ions'_part_of_the_permittivity_33": {"linear": 20.8, "between fields of ±1 MV/cm": 20.8}, "with_the_ions_clamped": {"e33_C_per_m2": 0.6, "C33_GPa": 467}, "ions'_part_of_e33_C_per_m2": {"linear": -2.84, "between strains of ±0.5%": -2.84}}}, "tetragonal (P4₂/nmc)": {"orientation": "It has its fourfold axis at about 55° to the film's normal.", "mean_static_permittivity": {"r²SCAN+rVV10": 24.8, "r²SCAN": 22.8, "PBEsol": 23.1, "LDA": 27.4}, "static_permittivity_normal_to_the_film": {"r²SCAN+rVV10": 24.0, "r²SCAN": 19.9, "PBEsol": 20.3, "LDA": 30.1}, "static_permittivity's_principal_values": {"r²SCAN+rVV10": [16.8, 25.5, 32.2], "r²SCAN": [16.7, 22.7, 28.9], "PBEsol": [17.4, 23.2, 28.6], "LDA": [18.7, 29.6, 34.0]}, "mean_optical_permittivity": {"r²SCAN+rVV10": 4.72, "r²SCAN": 4.68, "PBEsol": 5.1, "LDA": 5.22}, "gap_eV": {"r²SCAN+rVV10": 4.23, "r²SCAN": 4.23, "PBEsol": 3.71, "LDA": 3.96, "HSE06": 5.37}, "lattice_constants_A": {"r²SCAN+rVV10": [5.247, 5.104, 5.107], "r²SCAN": [5.276, 5.124, 5.128], "PBEsol": [5.246, 5.112, 5.116], "LDA": [5.137, 5.023, 5.029]}, "share_of_Hf_and_Zr_with_eight_bonds_of_those_that_vacancies_allow": {"r²SCAN+rVV10": 0.15, "r²SCAN": 0.07, "PBEsol": 0.04, "LDA": 0.52}, "what_explains_them_in_r²SCAN+rVV10": {"angles_deg": [85.6, 86.2, 85.9], "volume_per_cation_site_A3": 33.94, "density_g_per_cm3": 7.903, "by_element": {"Mg": {"coordination": 4.5, "bond_A": 2.04, "bader_charge_e": 1.76, "mean_born_charge_e": 2.28, "shift_against_O_pm_per_MV_per_cm": 1.97}, "Hf": {"coordination": 6.3, "bond_A": 2.113, "bader_charge_e": 2.72, "mean_born_charge_e": 5.06, "shift_against_O_pm_per_MV_per_cm": 1.01}, "Zr": {"coordination": 6.4, "bond_A": 2.137, "bader_charge_e": 2.68, "mean_born_charge_e": 5.22, "shift_against_O_pm_per_MV_per_cm": 1.21}, "O": {"coordination": 3.3, "bond_A": 2.126, "bader_charge_e": -1.36, "mean_born_charge_e": -2.57}}, "mean_stress_in_the_plane_GPa": -0.5, "anions'_mean_tetragonal_shift_along_a_b_c_A": [0.32, 0.02, 0.01], "vacancies'_and_guest_anions'_sites": [{"what": "anion vacancy", "bonded_sites": ["Hf", "Hf", "Mg", "Zr"], "nearest_dopant_A": 2.2}], "effective_polar_frequency_per_cm": 281, "ions'_part_of_the_permittivity_33": {"linear": 27.3, "between fields of ±1 MV/cm": 26.3}}}, "monoclinic (P2₁/c)": {"not_found": "It relaxed to a structure nearer to the tetragonal phase. It ended 0.32 Å rms from the pure tetragonal phase, with 0 atoms over 0.7 Å from its sites, and 37% of the way to the monoclinic phase."}}, "changes": {"from": "Hf0.5Zr0.5O2 with Mg on 3.12% of the cation sites and compensating vacancies on 1.56% of the O sites, as a (111) film at 0% biaxial strain", "the polar phase's static permittivity normal to the film": {"r²SCAN+rVV10": 0.8, "r²SCAN": 1.0, "PBEsol": 0.9, "LDA": 0.7, "methods_agree_on_the_sign": "yes"}, "the polar phase's e33, in C/m²": {"r²SCAN+rVV10": -0.87, "r²SCAN": -0.72, "PBEsol": -0.84, "LDA": -1.06, "methods_agree_on_the_sign": "yes"}, "the polar phase's d33 with its plane clamped, in pm/V": {"r²SCAN+rVV10": -2.52, "r²SCAN": -2.67, "PBEsol": -2.65, "LDA": -2.68, "methods_agree_on_the_sign": "yes"}, "the tetragonal phase's static permittivity normal to the film, with its fourfold axis at about 55° to the film's normal": {"r²SCAN+rVV10": -37.3, "r²SCAN": -57.3, "PBEsol": -44.1, "LDA": -14.8, "methods_agree_on_the_sign": "yes"}}, "r²SCAN+rVV10_structure_of_the_polar_phase": {"cell_A": [[10.342, 0.22, 0.208], [0.173, 9.994, 0.208], [0.173, 0.22, 10.053]], "fractional_positions": {"Mg": "0.9707 0.9682 0.9831", "Hf": "0.9837 0.9934 0.5018; 0.0150 0.7615 0.2512; 0.9839 0.4962 0.5032; 0.0143 0.2525 0.7500; 0.7333 0.7616 0.4993; 0.7314 0.2597 0.5007; 0.5161 0.7589 0.7513; 0.5166 0.7612 0.2537; 0.4909 0.4973 0.9970; 0.4858 0.4955 0.4980; 0.5192 0.2588 0.7502; 0.2607 0.9865 0.2509; 0.2286 0.7639 0.0037; 0.2323 0.7616 0.5010; 0.2515 0.2649 0.9895", "Zr": "0.0147 0.7583 0.7533; 0.9893 0.4889 0.9991; 0.0140 0.2649 0.2697; 0.7656 0.9881 0.7484; 0.7714 0.9895 0.2431; 0.7332 0.7587 0.0032; 0.7658 0.4875 0.7518; 0.7648 0.4916 0.2481; 0.7383 0.2522 0.0027; 0.4822 0.9924 0.0007; 0.4835 0.9924 0.5004; 0.5176 0.2577 0.2521; 0.2587 0.9868 0.7553; 0.2642 0.4940 0.7457; 0.2660 0.4939 0.2449; 0.2369 0.2609 0.4997", "O": "0.8645 0.8469 0.8719; 0.8809 0.8497 0.6211; 0.8708 0.8570 0.3758; 0.8746 0.8379 0.1260; 0.9361 0.5810 0.8143; 0.8146 0.5892 0.5691; 0.9339 0.5879 0.3175; 0.8153 0.5800 0.0623; 0.8737 0.3473 0.8771; 0.8806 0.3508 0.6250; 0.8679 0.3585 0.3813; 0.8905 0.3464 0.1276; 0.9331 0.0805 0.7988; 0.8118 0.0858 0.5615; 0.9386 0.0880 0.3154; 0.8376 0.0892 0.0678; 0.6138 0.8933 0.8741; 0.6307 0.8936 0.6244; 0.6183 0.8950 0.3729; 0.6295 0.8972 0.1250; 0.6821 0.6577 0.8208; 0.5635 0.6622 0.5654; 0.6855 0.6616 0.3197; 0.5641 0.6603 0.0731; 0.6196 0.3911 0.8736; 0.6318 0.3958 0.6240; 0.6175 0.3944 0.3735; 0.6369 0.3931 0.1234; 0.6832 0.1581 0.8208; 0.5632 0.1606 0.5688; 0.6888 0.1621 0.3177; 0.5668 0.1563 0.0697; 0.3679 0.8533 0.8779; 0.3787 0.8512 0.6266; 0.3692 0.8541 0.3774; 0.3790 0.8521 0.1265; 0.4351 0.5878 0.8125; 0.3154 0.5885 0.5640; 0.4340 0.5879 0.3131; 0.3160 0.5867 0.0620; 0.3759 0.3595 0.8706; 0.3841 0.3531 0.6219; 0.3691 0.3571 0.3719; 0.3893 0.3548 0.1187; 0.4253 0.0945 0.8218; 0.3131 0.0890 0.5742; 0.4309 0.0872 0.3163; 0.3038 0.0893 0.0714; 0.1151 0.8884 0.8757; 0.1302 0.8961 0.6253; 0.1168 0.8944 0.3764; 0.1278 0.8985 0.1271; 0.1846 0.6592 0.8238; 0.0668 0.6593 0.5691; 0.1874 0.6640 0.3189; 0.0691 0.6506 0.0768; 0.1232 0.3912 0.8730; 0.1318 0.3929 0.6251; 0.1185 0.4008 0.3745; 0.1351 0.3665 0.1224; 0.1743 0.1543 0.8392; 0.0632 0.1635 0.5627; 0.1843 0.1604 0.3183"}}, "notes_on_the_results": {"doubts": ["In every method the tetragonal cell has distorted with the cell's own period, and only 4 to 52% of the Hf and Zr that could have eight bonds keep them. That can halve its permittivity."]}, "run_times": ["one phase's search with PET-MAD, and its r²SCAN+rVV10 relaxations in our DFT code, 6 runs (95 atoms): 523 to 2,620 s each on 4 vCPUs (AMD EPYC).", "one phase's r²SCAN+rVV10 relaxations in our DFT code as a clamped film, with starts and steps from PET-MAD, 3 runs (95 atoms): 307 to 742 s each on 8 vCPUs (Intel Xeon).", "r²SCAN+rVV10 relaxations and responses to fields and strains, for 2 phases, in our DFT code (95 atoms): 4,905 s on 16 vCPUs (Intel Xeon).", "the phases relaxed again in r²SCAN, in our DFT code, with steps from PET-MAD (95 atoms): 197 s on 8 vCPUs (Intel Xeon).", "r²SCAN relaxations and responses to fields and strains, for 2 phases, in our DFT code (95 atoms): 1,116 s on 16 vCPUs (AMD EPYC 9R45).", "the phases relaxed again in PBEsol, in our DFT code, with steps from PET-MAD (95 atoms): 161 s on 8 vCPUs (AMD EPYC).", "PBEsol relaxations and responses to fields and strains, for 2 phases, in our DFT code (95 atoms): 739 s on 16 vCPUs (AMD EPYC).", "the phases relaxed again in LDA, in our DFT code, with steps from PET-MAD (95 atoms): 126 s on 8 vCPUs (AMD EPYC).", "LDA relaxations and responses to fields and strains, for 2 phases, in our DFT code (95 atoms): 1,573 s on 16 vCPUs (AMD EPYC 9755).", "HSE06 single points in our DFT code, with a search for lower electronic states (95 atoms): 967 s on 16 vCPUs (Intel Xeon)."]}